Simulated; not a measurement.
{"formula": "TiNb2Rh", "space_group": "P4mm", "property": "plasma frequency and Fermi velocity", "method": {"name": "r²SCAN", "program": "The DFT code and BoltzTraP2 26.3.1", "known_error": "In our tests on 28 metals, its plasma frequencies missed the measured ones by 13% in the median and were mostly too high, most of all in the magnets Fe and FeSn, at 1.7 and 2.6 times the measured."}, "notes": ["BoltzTraP2 interpolated the bands from 671 irreducible k-points. The sums over the Fermi surface are at 300 K, without spin–orbit coupling. The plasma frequency is Drude's, unscreened. All electrons are taken to have one mean free path λ, which isn't calculated. Correlations that make electrons heavier are left out."], "structure": {"cell": {"a": 3.199, "c": 6.435}, "sites": [["Ti", "1a", 0, 0, 0], ["Nb", "1a", 0, 0, 0.49], ["Nb", "1b", 0.5, 0.5, 0.7487], ["Rh", "1b", 0.5, 0.5, 0.2423]], "relaxed_in": "r²SCAN", "starting_structure": "a calculated one from the Alexandria database"}, "values": {"plasma_frequency_eV": 4.7, "rms_fermi_velocity_1e5_m_per_s": 4.61, "resistivity_times_mean_free_path_1e-16_ohm_m2": 11.6, "lowest_plasma_frequency_eV": 3.8, "highest_plasma_frequency_eV": 5.09, "resistivity_times_mean_free_path_along_best_axis_1e-16_ohm_m2": 10.1, "resistivity_times_mean_free_path_along_worst_axis_1e-16_ohm_m2": 16.6}, "ground_state": {"method": "r²SCAN", "program": "dft", "energy_above_hull_meV_per_atom": 83, "magnetic_order": "none"}, "notes_on_the_results": {"notes": ["The plasma frequency is 5.09 eV in the ab plane and 3.80 along c, with a root mean square of 4.70. On their own k-mesh, these sums have 0.65 states per eV and atom at the Fermi level.", "The resistivity times λ is 10.1 × 10⁻¹⁶ Ω m² in the ab plane and 16.6 along c, with a harmonic mean of 11.6."]}, "run_times": {"this_property": ["r²SCAN single point with band energies, 5 runs (4 atoms, 648 k-points): from 11 s (bands at 108 k-points) to 40 s (bands at 671 k-points) on 4 vCPUs, summing to 1.9 min.", "BoltzTraP2, band interpolation and Boltzmann transport, 3 runs (4 atoms, 6 bands): from 5 s (108 irreducible k-points) to 8 s (671 irreducible k-points) on 4 vCPUs (Intel Xeon), summing to 18 s.", "Together these used 8.7 vCPU-minutes."]}}